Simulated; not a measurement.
{"formula": "YAlB4", "space_group": "Cmmm", "property": "electric field gradients and quadrupole couplings", "method": {"name": "r²SCAN", "program": "dft", "known_error": "In our tests on 74 crystals, 83 quadrupole couplings of various elements lay typically 10% from the measured ones, and within 25% four times in five, though small ones can be far off."}, "notes": ["The gradients are for atoms at rest. Vzz is the tensor's principal value of largest size. A coupling is the size of eQVzz/h, for the isotope's tabulated quadrupole moment Q (Stone, IAEA, INDC(NDS)-0833, 2021). A site's number counts its element's sites in the structure's order."], "caution": "Some of these results are doubtful; see the notes after them.", "values": {"sites": {"Y": {"Vzz_1e21_V_per_m2": -1.07, "asymmetry": 0.38}, "Al": {"Vzz_1e21_V_per_m2": 0.83, "asymmetry": 0.08, "Vzz_axis": "along c", "isotope": "27Al", "quadrupole_coupling_size_MHz": 2.96, "highest_NQR_line_MHz": 0.886}, "B1": {"Vzz_1e21_V_per_m2": 0.7, "asymmetry": 0.86, "isotope": "11B", "quadrupole_coupling_size_MHz": 0.685, "highest_NQR_line_MHz": 0.383}, "B2": {"Vzz_1e21_V_per_m2": 1.57, "asymmetry": 0.18, "isotope": "11B", "quadrupole_coupling_size_MHz": 1.54, "highest_NQR_line_MHz": 0.776}, "B3": {"Vzz_1e21_V_per_m2": 1.05, "asymmetry": 0.88, "isotope": "11B", "quadrupole_coupling_size_MHz": 1.03, "highest_NQR_line_MHz": 0.578}}}, "structure": {"cell": {"a": 7.338, "b": 9.367, "c": 3.561}, "sites": [["Y", "4i", 0, 0.1996, 0], ["Al", "4g", 0.3203, 0, 0], ["B", "4h", 0.1221, 0, 0.5], ["B", "4j", 0, 0.4083, 0.5], ["B", "8q", 0.2221, 0.3407, 0.5]], "relaxed_in": "r²SCAN", "starting_structure": "a calculated one, made by putting other elements into a structure from the Materials Project or the Crystallography Open Database and relaxing it with the learned potential PET-OMat"}, "ground_state": {"method": "r²SCAN", "program": "dft", "energy_above_hull_meV_per_atom": 15, "magnetic_order": "none"}, "notes_on_the_results": {"notes": ["By Löwdin's projections, Al's p orbital along the axis of Vzz holds 0.46 electrons, and the two across it 0.58 each on average. These counts move charge from anions to cations, so they compare only between sites with like neighbours, and to about 0.03 electron. In our tests an imbalance of under 0.2 electron followed the gradient poorly.", "At Y, B1, B2 and B3, a coarser mesh of k-points may change the gradient by up to a quarter, or by 0.04 × 10²¹ V/m² where it is small.", "Where the asymmetry is near 1, Vzz's sign and axis say little."]}, "run_times": {"this_property": ["r²SCAN single point with electric field gradients (12 atoms, 1,458 k-points): 8 s on 16 vCPUs (AMD EPYC).", "r²SCAN single point with electric field gradients (12 atoms, 686 k-points): 11 s on 4 vCPUs (AMD EPYC).", "r²SCAN single point (12 atoms, 686 k-points): 15 s on 4 vCPUs (AMD EPYC).", "Together these used 3.9 vCPU-minutes."]}}